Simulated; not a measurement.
{"formula": "YO", "space_group": "R-3m", "property": "Bader charges", "method": {"name": "r²SCAN, with Bader's analysis of the density", "program": "our DFT code", "known_error": "In our tests on over 100 crystals, our DFT code's and VASP's mean charges of an element differed by 0.01 e in the median, and by about 0.3 e at most, in perchlorates, where our DFT code's match a calculation with all the electrons."}, "notes": ["Sites are numbered by element in the order of the structure's list, and are given only where an element's atoms differ by 0.05 e or more.", "A Bader charge is not an oxidation state: in a salt it's usually smaller, and in an alloy it also counts how the atoms share the space.", "Our own script averages the atoms' charges, and gives any maximum of the density on a bond between two like atoms of a non-metal or metalloid to those atoms.", "Electrons between the atoms, as in an electride, count as an atom's unless the density has a maximum there."], "caution": "The crystal's structure or ground state is in some doubt; see the notes after the results.", "structure": {"cell": {"a": 3.596, "c": 19.363}, "sites": [["Y", "3a", 0, 0, 0], ["Y", "3b", 0, 0, 0.5], ["O", "6c", 0, 0, 0.1131]], "relaxed_in": "r²SCAN", "starting_structure": "a calculated one from the Alexandria database"}, "values": {"mean_charges_e": {"Y": 1.51, "O": -1.51}, "charges_of_unlike_sites_e": {"Y1": 0.83, "Y2": 2.19}, "mean_basin_volumes_Å3": {"Y": 20.1, "O": 16.0}}, "ground_state": {"method": "r²SCAN", "program": "our DFT code", "energy_above_hull_meV_per_atom": 88, "magnetic_order": "none"}, "notes_on_the_results": {"notes": ["The remaining notes are on the crystal's structure and ground state.", "The ground state's bands, in r²SCAN, touch or overlap only slightly, and that functional can close a real gap."]}, "run_times": {"this_property": ["Our DFT code, r²SCAN single point with Bader charges (4 atoms, 3,200 k-points): 12 s on 4 vCPUs (AMD EPYC)."]}}